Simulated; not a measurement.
{"formula": "Ba2Ca2Bi3", "space_group": "C2/m", "property": "electric field gradients and quadrupole couplings", "method": {"name": "r²SCAN+rVV10", "program": "dft", "known_error": "In our tests on 74 crystals, 83 quadrupole couplings of various elements lay typically 10% from the measured ones, and within 25% four times in five, though small ones can be far off."}, "notes": ["The gradients are for atoms at rest. Vzz is the tensor's principal value of largest size. A coupling is the size of eQVzz/h, for the isotope's tabulated quadrupole moment Q (Stone, IAEA, INDC(NDS)-0833, 2021, and for Bi arXiv:2503.19488). A site's number counts its element's sites in the structure's order. The gradients are calculated with harder PAW data than usual, which can change the gradients at elements other than Bi by about a tenth.", "Spin–orbit coupling is left out, which can move the gradients at and beside Bi. In our tests it moved some heavy elements' by next to nothing, and Bi's in Bi₂Se₃ by over half.", "The remaining notes are on the crystal's structure and ground state.", "The ground state's two gaps alone don't show whether spin–orbit coupling has inverted the bands.", "Without spin–orbit coupling, the gap in r²SCAN+rVV10 of a compound of Pb, Bi or Po can be far wider than the real one, as it is in PbTe and Bi₂Te₃.", "With spin–orbit coupling a gap in r²SCAN+rVV10 is usually too narrow, unless the bands are inverted, so it needn't be nearer the real one than the gap without."], "caution": "Some of these results are doubtful; see the notes after them.", "structure": {"cell": {"a": 18.502, "b": 5.262, "c": 14.513, "beta": 127.23}, "sites": [["Ba", "4i", 0.1109, 0, 0.4626], ["Ba", "4i", 0.2302, 0, 0.8236], ["Ca", "4i", 0.0917, 0, 0.1641], ["Ca", "4i", 0.4439, 0, 0.1743], ["Bi", "4i", 0.1312, 0, 0.9784], ["Bi", "4i", 0.3464, 0, 0.6847], ["Bi", "4i", 0.4141, 0, 0.3756]], "relaxed_in": "r²SCAN+rVV10", "starting_structure": "a calculated one from the Alexandria database"}, "values": {"sites": {"Ba1": {"Vzz_1e21_V_per_m2": 2.13, "asymmetry": 0.38, "isotope": "137Ba", "quadrupole_coupling_size_MHz": 12.2, "highest_NQR_line_MHz": 6.22}, "Ba2": {"Vzz_1e21_V_per_m2": -1.27, "asymmetry": 0.97, "isotope": "137Ba", "quadrupole_coupling_size_MHz": 7.25, "highest_NQR_line_MHz": 4.16}, "Ca1": {"Vzz_1e21_V_per_m2": 1.64, "asymmetry": 0.38, "isotope": "43Ca", "quadrupole_coupling_size_MHz": 1.62, "highest_NQR_line_MHz": 0.341}, "Ca2": {"Vzz_1e21_V_per_m2": 0.56, "asymmetry": 0.22, "isotope": "43Ca", "quadrupole_coupling_size_MHz": 0.55, "highest_NQR_line_MHz": 0.117}, "Bi1": {"Vzz_1e21_V_per_m2": 14.6, "asymmetry": 0.8, "Vzz_axis": "at 59° to its shortest bond (to Ca)", "isotope": "209Bi", "quadrupole_coupling_size_MHz": 149, "highest_NQR_line_MHz": 23.4}, "Bi2": {"Vzz_1e21_V_per_m2": -10.0, "asymmetry": 0.85, "Vzz_axis": "at 17° to its shortest bond (to Ca)", "isotope": "209Bi", "quadrupole_coupling_size_MHz": 102, "highest_NQR_line_MHz": 16.0}, "Bi3": {"Vzz_1e21_V_per_m2": 98.4, "asymmetry": 0.02, "Vzz_axis": "towards a neighbouring Bi", "isotope": "209Bi", "quadrupole_coupling_size_MHz": 1004, "highest_NQR_line_MHz": 167}}}, "ground_state": {"method": "r²SCAN+rVV10", "program": "dft", "energy_above_hull_meV_per_atom": 45, "magnetic_order": "none"}, "notes_on_the_results": {"notes": ["By Löwdin's projections, Bi1's p orbital along the axis of Vzz holds 1.37 electrons, and the two across it 1.42 each on average; Bi2's p orbital along the axis of Vzz holds 1.39 electrons, and the two across it 1.38 each on average; Bi3's p orbital along the axis of Vzz holds 0.93 electrons, and the two across it 1.43 each on average. These counts move charge from anions to cations, so they compare only between sites with like neighbours, and to about 0.03 electron. In our tests such counts followed large changes of a gradient, but not always those of about 10%.", "Where the asymmetry is near 1, Vzz's sign and axis say little."]}, "run_times": {"this_property": ["r²SCAN+rVV10 single point with electric field gradients (14 atoms, 81 k-points, 800 eV cutoff): 47 s on 16 vCPUs (AMD EPYC).", "r²SCAN+rVV10 single point (14 atoms, 81 k-points): 21 s on 16 vCPUs (AMD EPYC).", "Together these used 18 vCPU-minutes."]}}